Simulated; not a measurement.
{"formula": "Ba2RhZn3Sn4", "space_group": "P-4m2", "property": "relaxed structure and formation energy", "method": {"name": "r²SCAN", "program": "dft", "known_error": "On alloys and other crystals with few anions or none in our tests, it missed measured formation enthalpies by 0.05 eV per atom and volumes by 1.5% on average. Its competing phases and elements may have used any of our builds. Put on one zero, their energies agreed within 0.13 meV per atom in nine of ten, but about one magnetic run in fifty ended in another state."}, "notes": ["A learned potential took the relaxation's first steps, and DFT finished it. No distortion of lower symmetry was looked for, except any that an order of spins or orbitals brings, so the crystal may be unstable against one.", "The values with spin–orbit coupling rest on a further run, with no atom moved. All the others leave it out.", "The hull is built from a list of measured and predicted phases of these elements, in the same method. Most of those were relaxed by a learned potential and then loosely by DFT, which in a few left the potential's cell as it was.", "In our tests the cohesive energies of 22 transition metals missed by 0.4 eV per atom on average, and a compound carries its elements' errors in proportion.", "The states at the Fermi level are averaged over about 0.1 eV.", "A label such as Zn1 counts that element's sites, in the structure's order.", "The formation energy is relative to bcc Ba, fcc Rh, hcp Zn and grey Sn.", "Our list of phases has no other structure of this formula, so none was compared.", "r²SCAN puts grey tin, the reference for Sn, about 0.1 eV per atom too far below white tin, the metal (against the real difference in Mehl et al., arXiv:2010.07168). So a metal's formation energy can be about 0.1 eV too high for each Sn atom, as our fit to measured intermetallics also finds, with a wide scatter. That changes its energy above the hull only where elemental Sn is a competing phase."], "structure": {"cell": {"a": 4.771, "c": 11.035}, "sites": [["Ba", "2g", 0, 0.5, 0.2397], ["Rh", "1a", 0, 0, 0], ["Zn", "1b", 0.5, 0.5, 0], ["Zn", "2g", 0, 0.5, 0.6376], ["Sn", "1c", 0.5, 0.5, 0.5], ["Sn", "1d", 0, 0, 0.5], ["Sn", "2g", 0, 0.5, 0.8859]], "relaxed_in": "r²SCAN", "before_relaxation": {"source": "a calculated one from the Alexandria database", "space_group": "P-4m2", "cell": {"a": 4.789, "c": 11.235}, "sites": [["Ba", "2g", 0, 0.5, 0.2395], ["Rh", "1a", 0, 0, 0], ["Zn", "1b", 0.5, 0.5, 0], ["Zn", "2g", 0, 0.5, 0.6391], ["Sn", "1c", 0.5, 0.5, 0.5], ["Sn", "1d", 0, 0, 0.5], ["Sn", "2g", 0, 0.5, 0.8851]]}}, "values": {"formation_energy_eV_per_atom": -0.463, "energy_above_hull_meV_per_atom": 109, "cohesive_energy_eV_per_atom": 3.16, "band_gap_eV": 0.0, "states_at_fermi_level_per_eV_per_atom": 0.53, "unenhanced_sommerfeld_coefficient_mJ_per_K2_per_mol_of_atoms": 1.26, "density_g_per_cm3": 6.93, "volume_Å3_per_atom": 25.12, "magnetic_order": "none", "formation_energy_with_spin_orbit_eV_per_atom": -0.462, "band_gap_with_spin_orbit_eV": 0.0, "states_at_fermi_level_with_spin_orbit_per_eV_per_atom": 0.53, "dimensions_of_bonding": 3, "is_polar": false, "nearest_neighbours_Å": {"Rh–Sn": 2.7, "Zn–Sn": 2.7, "Ba–Rh": 3.56}, "neighbours": {"Ba": "2 Rh at 3.56 Å, 6 Zn (2 at 3.56 and 4 at 3.64 Å) and 8 Sn (4 at 3.65 and 4 at 3.73 Å) [1 more Sn at 3.90 Å]", "Rh": "4 Sn at 2.70 Å, 4 Zn at 3.37 Å and 4 Ba at 3.56 Å", "Zn1": "4 Sn at 2.70 Å, 4 Rh at 3.37 Å and 4 Ba at 3.56 Å", "Zn2": "5 Sn (1 at 2.74 and 4 at 2.83 Å) and 4 Ba at 3.64 Å", "Sn1 and Sn2": "4 Zn at 2.83 Å, 4 Sn at 3.37 Å and 4 Ba at 3.73 Å [distorted cuboctahedron]", "Sn3": "2 Rh at 2.70 Å, 3 Zn (2 at 2.70 and 1 at 2.74 Å) and 4 Ba at 3.65 Å [1 more Ba at 3.90 Å]"}, "lowest_mixture_of_other_formulas": [{"formula": "BaSn2", "space_group": "P-3m1", "share_of_atoms": 0.6, "formation_energy_eV_per_atom": -0.696, "structure_is_from": "the Materials Project"}, {"formula": "RhZn3", "space_group": "I4/mmm", "share_of_atoms": 0.4, "formation_energy_eV_per_atom": -0.386, "structure_is_from": "Alexandria"}], "energy_above_that_mixture_meV_per_atom": 109}, "notes_on_the_results": {"notes": ["No lower state came from starting with parallel or opposed spins."]}, "run_times": {"relaxation_and_ground_state": ["The learned potential PET-MAD, first guess at the structure, which DFT may not use (10 atoms): 16 s on 4 vCPUs (AMD EPYC).", "r²SCAN single point, 6 runs (10 atoms): from 11 s (36 k-points, spin-polarised) to 14 s (384 k-points) on 4 vCPUs (AMD EPYC), summing to 71 s.", "r²SCAN single point, 3 runs (20 atoms, 64 k-points, spin-polarised, light settings): 14 to 19 s each on 16 vCPUs (Intel Xeon), summing to 47 s.", "r²SCAN relaxation (10 atoms, 144 k-points, 5 steps): 21 s on 4 vCPUs (AMD EPYC).", "r²SCAN single point with band energies (10 atoms, 192 k-points, bands at 101 k-points): 8 s on 16 vCPUs (AMD EPYC).", "r²SCAN single point with density of states (10 atoms, 72 k-points, 576-point k-mesh for the density of states): 27 s on 4 vCPUs (AMD EPYC).", "r²SCAN+SOC single point with density of states (10 atoms, 72 k-points, 576-point k-mesh for the density of states): 31 s on 16 vCPUs (Intel Xeon).", "Together these used 32 vCPU-minutes."]}}